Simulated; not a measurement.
{"formula": "Ca2TaWN5", "space_group": "Cmc2_1", "property": "large polarons", "method": {"name": "r²SCAN, by Fröhlich's model and Feynman's solution of it, from the band masses, the Born charges and the vibrations at Γ", "program": "dft", "known_error": "In our tests on six simple semiconductors and halides, the electrons' coupling lay within 20% of the value that follows from measurements in five (listed by Devreese, arXiv:cond-mat/0004497) and was half of it in CuCl (whose measured phonon we took from memory), and holes, edges of d or f bands and compounds of Pb, Bi or Po weren't tested."}, "notes": ["Spin–orbit coupling is left out. Where an edge is made of the levels of Ta or W, other than s levels, it can change that carrier's mass severalfold, and the other values change with the mass.", "Masses are in electron masses, at the polar phonons' energy from each band edge, and α is the Fröhlich coupling. The model leaves out short-range forces, which can trap a carrier whatever its α.", "Here k is in the reciprocal vectors of the cell that is given.", "The remaining notes are on the crystal's structure and ground state.", "The gap in r²SCAN is typically 20 to 30% too narrow, by our tests."], "values": {"electron_frohlich_coupling": 2.35, "electron_polaron_binding_meV": 141, "electron_polaron_mass_m_e": 2.8, "hole_frohlich_coupling": 2.3, "hole_polaron_binding_meV": 138, "hole_polaron_mass_m_e": 2.8, "mean_longitudinal_polar_phonon_meV": 58}, "structure": {"cell": {"a": 3.286, "b": 13.36, "c": 10.987}, "sites": [["Ca", "4a", 0, 0.0917, 0], ["Ca", "4a", 0, 0.1481, 0.3468], ["Ta", "4a", 0, 0.2284, 0.6222], ["W", "4a", 0, 0.4517, 0.2266], ["N", "4a", 0, 0.0478, 0.6367], ["N", "4a", 0, 0.2754, 0.0108], ["N", "4a", 0, 0.3138, 0.2584], ["N", "4a", 0, 0.3655, 0.6622], ["N", "4a", 0, 0.4941, 0.8765]], "relaxed_in": "r²SCAN", "starting_structure": "a calculated one from the Alexandria database"}, "ground_state": {"method": "r²SCAN", "program": "dft", "energy_above_hull_meV_per_atom": 62, "magnetic_order": "none"}, "notes_on_the_results": {"notes": ["ε∞ is 6.96 and ε₀ is 31.7, and 1/ε∞ − 1/ε₀, as a mean over directions, is 0.109. The longitudinal polar modes that screen most lie between 26 and 105 meV. One mean stands for them only roughly.", "Electrons, at a point near k = (0.17, 0, 0): the conductivity mass is 1.4, and α uses ⟨√m⟩² = 1.8. Summed over the polar modes, α is 2.35, and with a mean phonon of 58 meV the length √(ħ/2mω) is 6.0 Å. The polaron is bound by 141 meV, and its mass is 2.8. With the band's anisotropy, the coupling is taken to add to the polaron's mass as α = 3.24 would in a round band. By direction and band, the masses run from about 0.59 to 5.8 or more, so one mass stands for them only roughly.", "Holes, at a point near k = (0.2, 0.83, 0): the conductivity mass is 1.6, and α uses ⟨√m⟩² = 1.8. Summed over the polar modes, α is 2.30, and with a mean phonon of 58 meV the length √(ħ/2mω) is 6.1 Å. The polaron is bound by 138 meV, and its mass is 2.8. With the band's anisotropy, the coupling is taken to add to the polaron's mass as α = 2.60 would in a round band. By direction and band, the masses run from about 0.99 to 3.6 or more, so one mass stands for them only roughly."]}, "run_times": {"this_property": ["r²SCAN DFPT Γ-point phonons, permittivity and Born charges with their ground state (18 atoms, 80 k-points, further k-points of its own for the field's response): 88 s on 16 vCPUs (Intel Xeon).", "r²SCAN single point with band energies, 2 runs (18 atoms, 81 k-points): 23 s (bands at 99 k-points) and 26 s (bands at 197 k-points) on 16 vCPUs (Intel Xeon).", "r²SCAN single point with band energies, 2 runs (18 atoms, 81 k-points, bands at 1 k-point): 17 to 25 s each on 4 vCPUs (Intel Xeon).", "Together these used 39 vCPU-minutes."]}}